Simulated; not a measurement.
{"molecule": "Mo(allyl)2", "what": "How bis(allyl)molybdenum ionises, takes up an electron and breaks into ions, in the gas", "formula": "C6H10Mo", "ligands": {"allyl": "allyl"}, "about": "Each species is calculated as one molecule in vacuum, in its lowest form found. Molecules are chosen to fill series, and some have never been made.", "series": ["The ions of M(allyl)2, in the gas", "The ions of MoX2, in the gas", "The ions of MoCp₂₋ₙ(allyl)ₙ, in the gas", "The ions of Mo(allyl)ₙ, in the gas", "Ions by the loss of allyl from M(allyl)2, in the gas", "Ions by the loss of X from MoX2, in the gas", "Ions by the loss of allyl from Mo(allyl)ₙ, in the gas"], "method": {"program": "PySCF 2.15.1, with density fitting. Our own code converges most of its orbitals, by direct minimisation, moves the atoms, and does some of its sums in a faster order.", "structures": "Relaxed in ωB97X-D3(BJ) and def2-TZVP (def2-SVP on C and H past 12 atoms), with core potentials beyond Kr, and with diffuse s and p functions for an anion. Differences of its forces gave the harmonic vibrations. Hirshfeld's charges and spins rest on spherical, spin-restricted Hartree–Fock atoms in their ground configurations, with fractional fillings.", "search": "A neutral's shapes, conformers and spins were searched with the learned potential OrbMol-v2, and then with DFT. Each ion was relaxed in its likely spins, first in def2-SVP, from the neutral's structure, from forms that the potential proposed and, with up to 8 atoms, from stretched and bent ones. It's the lowest form that any start reached, even if its bonds changed. Other isomers weren't searched for, and may lie lower.", "energies": "Differences of single points on those structures, with all electrons and scalar relativity (X2C), in x2c-TZVPPall with diffuse s, p and d functions (on H, x2c-TZVPall with a diffuse s). Each electronic state is the lowest found in ωB97X-D3(BJ), and the other methods start from it. Open shells are unrestricted, and so is a singlet where that was found to lower it. The main method is ωB97M-V, whose VV10 term is added after convergence, and B2GP-PLYP is a double hybrid. Each species has the spin that is lowest in ωB97M-V, unless all three other functionals put another lower. PBE0, and r²SCAN more so, tend to spread a hole or an extra electron too widely, which makes such ions too stable. An anion counts only if it holds its electron, in ωB97M-V and at its own structure, since the energy of one that doesn't depends on the basis.", "CCSD(T)": "On BHandHLYP's determinant of the same state, in x2c-QZVPPall with diffuse s to f functions (on H, x2c-TZVPPall with diffuse s and p). The empty orbitals are cut to the natural ones with fillings over about 10⁻⁴, and MP2 adds the rest. The valence is correlated, with the outer core of groups 1 to 12 and the filled d shell of groups 13 and 14. It isn't extrapolated to a complete basis.", "shared_terms": "Every method's value includes the same spin–orbit shift, from two-component X2C with Boettger's screening, in a split-valence basis, with 30% exact and 70% non-collinear Slater exchange, whose spin part is scaled where a transition metal's spin would otherwise change. In tests that scaling itself lowered a state by up to 0.14 eV (2% of an ionisation energy), and which states had it isn't recorded. The shift can also miss much of a degenerate level's lowering, which matters most in small radicals of heavy metals. Adiabatic values and thresholds are for 0 K, with the same unscaled zero-point energies. Vertical ones have none. An affinity is positive where the anion lies below the neutral.", "neutrals_whose_search_was_refined_in_PBE0-D3(BJ)_in_dft": ["allyl"]}, "checks_against_measurements": ["On 24 measured vertical ionisation energies of transition metals' compounds (d⁰ and d¹⁰ halides and oxides, metallocenes and two carbonyls), ωB97M-V is off by a mean of 0.22 eV (2.3%), which passes the limit of 5% that was set beforehand, as do its trends. It had no case like this one, so this counts as unchecked.", "On 23 measured adiabatic ionisation energies of transition metals' compounds (small oxides, carbonyls, Cp compounds and three monofluorides), ωB97M-V is off by a mean of 0.22 eV (2.9%), which passes the limit of 5% that was set beforehand, as do its trends. It had no case like this one, so this counts as unchecked.", "On 36 measured adiabatic electron affinities of transition metals' compounds (mostly oxides and carbonyls, with only two halides), ωB97M-V is off by a mean of 0.20 eV (9.8%), which passes the limit of 12% that was set beforehand, as do its trends. It had no case like this one, so this counts as unchecked.", "On 14 measured vertical detachment energies (two thirds of them of metal halides' closed-shell anions), ωB97M-V is off by a mean of 0.13 eV (2.7%), but that is too few to judge. It gave no value for 1 more. Its mean signed error is -2.0%, and its largest is 0.22 eV. Its differences between related molecules are 17% off, and 5 of the 5 that are clearly not zero have the right sign. The other methods' mean errors are PBE0-D3(BJ) 11.1% on 14, r²SCAN-D4 15.0% on 14, B2GP-PLYP-D3(BJ) 5.4% on 14, CCSD(T) 1.2% on 14.", "On 16 measured thresholds of dissociative ionisation (of halomethanes, three hydrides and three carbonyls), ωB97M-V is off by a mean of 0.25 eV (2.1%), which passes the limit of 3% that was set beforehand, as do its trends. It had no case like this one, so this counts as unchecked.", "Vertical affinities and the other thresholds have no check of their own."], "check_of_the_search": "120 of these molecules, of up to 25 atoms, were drawn at random and calculated again from other starts, with twice the search. Of 63 main-group ones, 59 kept their ionisation energies and adiabatic affinity within 0.05 eV (about 0.5% of an ionisation energy), and in 1 a value changed by over 0.2 eV or only one search found the ion. Of 57 with a transition metal, 54 kept their ionisation energies and adiabatic affinity within 0.05 eV (about 0.5% of an ionisation energy), and in none a value changed by over 0.2 eV or only one search found the ion.", "check_in_a_second_code": "Psi4 1.11 repeated ωB97M-V's single points for 56 small molecules drawn at random, from its own first guess and with no search for the electronic state. Of 99 adiabatic ionisation energies and affinities, 88 agree within 0.02 eV (about 0.2% of an ionisation energy, or 1% of an affinity), and 9 differ by over 0.1 eV. In 8 of those Psi4's total energies are the higher, as they would be if it stopped in a higher state. The median difference is 0.3 meV. ", "doubts": ["Some of these results are doubtful; see the notes after them."], "ionisation": {"vertical_ionisation_energy": {"eV": {"ωB97M-V": 6.7, "PBE0-D3(BJ)": 6.73, "r²SCAN-D4": 6.78, "B2GP-PLYP-D3(BJ)": 6.89, "CCSD(T)": 6.84}, "agreement": "They agree on its sign, and span 0.19 eV (3% of ωB97M-V's).", "of_which_eV": {"spin–orbit": 0.0}}, "adiabatic_ionisation_energy": {"eV": {"ωB97M-V": 6.17, "PBE0-D3(BJ)": 6.23, "r²SCAN-D4": 6.24, "B2GP-PLYP-D3(BJ)": 6.35, "CCSD(T)": 6.32}, "agreement": "They agree on its sign, and span 0.18 eV (3% of ωB97M-V's).", "of_which_eV": {"zero-point": 0.0, "spin–orbit": 0.0}}, "the_ion's_relaxation_from_the_neutral's_structure_in_ωB97M-V_eV": -0.53, "the_orbital_that_is_emptied_in_ωB97M-V": {"percent_on": {"Mo 4d": 64, "C 2p": 27, "H 1s": 5}, "rms_radius_Å": 1.8, "without_that_electron_it_is_a": "quartet"}}, "attachment": {"vertical_electron_affinity": {"eV": {"ωB97M-V": 0.18, "PBE0-D3(BJ)": 0.24, "r²SCAN-D4": 0.28, "B2GP-PLYP-D3(BJ)": 0.24, "CCSD(T)": 0.3}, "agreement": "They agree on its sign, and span 0.12 eV (67% of ωB97M-V's).", "of_which_eV": {"spin–orbit": 0.0}}, "adiabatic_electron_affinity": {"eV": {"ωB97M-V": 0.84, "PBE0-D3(BJ)": 0.78, "r²SCAN-D4": 0.76, "B2GP-PLYP-D3(BJ)": 0.75, "CCSD(T)": 0.84}, "agreement": "They agree on its sign, and span 0.09 eV (11% of ωB97M-V's).", "of_which_eV": {"zero-point": 0.11, "spin–orbit": 0.0}}, "anion's_vertical_detachment_energy": {"eV": {"ωB97M-V": 1.23, "PBE0-D3(BJ)": 1.27, "r²SCAN-D4": 1.33, "B2GP-PLYP-D3(BJ)": 1.41, "CCSD(T)": 1.35}, "agreement": "They agree on its sign, and span 0.18 eV (15% of ωB97M-V's).", "of_which_eV": {"spin–orbit": 0.0}}, "the_ion's_relaxation_from_the_neutral's_structure_in_ωB97M-V_eV": -0.55, "the_extra_electron's_orbital_in_the_relaxed_anion_in_ωB97M-V": {"percent_on": {"Mo 4d": 56, "C 2p": 32, "Mo 5s": 7}, "rms_radius_Å": 1.9, "without_that_electron_it_is_a": "quintet"}}, "breaking": {"a_threshold_is": "The least energy that an electron has to bring, for two parts at rest in their lowest forms. An ion can appear later than that, since no barrier or rate of breaking is calculated, and attachment happens only at the molecule's resonances, which aren't calculated either. A negative threshold means that the step gives out energy. To break a bond into neutrals or an ion pair, an electron usually has to excite the molecule first, which can take several eV more than the energy given. Only the breaks that are listed were calculated, and another, such as one within a ligand or the loss of H2 or HX, may need less.", "breaks": [{"parts": [{"species": "Mo(allyl)", "name": "(allyl)molybdenum", "spins": {"Mo(allyl)": "quartet", "Mo(allyl)⁺": "quintet", "Mo(allyl)⁻": "quintet"}, "in_ωB97M-V_eV": {"adiabatic ionisation energy": 5.93, "adiabatic electron affinity": 0.56}}, {"species": "allyl", "name": "allyl radical", "spins": {"allyl": "doublet", "allyl⁺": "singlet", "allyl⁻": "singlet"}, "in_ωB97M-V_eV": {"adiabatic ionisation energy": 8.01, "adiabatic electron affinity": 0.49}}], "thresholds": [{"bond dissociation energy at 0 K": "Mo(allyl)2 → Mo(allyl) + allyl", "eV": {"ωB97M-V": 3.16, "PBE0-D3(BJ)": 3.12, "r²SCAN-D4": 3.04, "B2GP-PLYP-D3(BJ)": 3.34, "CCSD(T)": 3.28}, "agreement": "They agree on its sign, and span 0.30 eV (9% of ωB97M-V's).", "of_which_eV": {"zero-point": -0.14, "spin–orbit": 0.0}}, {"dissociative ionisation": "e⁻ + Mo(allyl)2 → Mo(allyl)⁺ + allyl + 2 e⁻", "eV": {"ωB97M-V": 9.09, "PBE0-D3(BJ)": 9.14, "r²SCAN-D4": 9.12, "B2GP-PLYP-D3(BJ)": 9.42, "CCSD(T)": 9.35}, "agreement": "They agree on its sign, and span 0.33 eV (4% of ωB97M-V's).", "of_which_eV": {"zero-point": -0.1, "spin–orbit": 0.0}, "dissociation_energy_of_Mo(allyl)2⁺_into_these_in_ωB97M-V_eV": 2.92}, {"dissociative ionisation": "e⁻ + Mo(allyl)2 → Mo(allyl) + allyl⁺ + 2 e⁻", "eV": {"ωB97M-V": 11.17, "PBE0-D3(BJ)": 11.31, "r²SCAN-D4": 11.34, "B2GP-PLYP-D3(BJ)": 11.31, "CCSD(T)": 11.37}, "agreement": "They agree on its sign, and span 0.20 eV (2% of ωB97M-V's).", "of_which_eV": {"zero-point": -0.08, "spin–orbit": 0.0}, "dissociation_energy_of_Mo(allyl)2⁺_into_these_in_ωB97M-V_eV": 5.0}, {"dissociative attachment": "e⁻ + Mo(allyl)2 → Mo(allyl)⁻ + allyl", "eV": {"ωB97M-V": 2.59, "PBE0-D3(BJ)": 2.47, "r²SCAN-D4": 2.37, "B2GP-PLYP-D3(BJ)": 2.78, "CCSD(T)": 2.57}, "agreement": "They agree on its sign, and span 0.41 eV (16% of ωB97M-V's).", "of_which_eV": {"zero-point": -0.18, "spin–orbit": 0.0}, "dissociation_energy_of_Mo(allyl)2⁻_into_these_in_ωB97M-V_eV": 3.43}, {"dissociative attachment": "e⁻ + Mo(allyl)2 → Mo(allyl) + allyl⁻", "eV": {"ωB97M-V": 2.67, "PBE0-D3(BJ)": 2.72, "r²SCAN-D4": 2.7, "B2GP-PLYP-D3(BJ)": 2.87, "CCSD(T)": 2.81}, "agreement": "They agree on its sign, and span 0.20 eV (7% of ωB97M-V's).", "of_which_eV": {"zero-point": -0.22, "spin–orbit": 0.0}, "dissociation_energy_of_Mo(allyl)2⁻_into_these_in_ωB97M-V_eV": 3.51}, {"ion pair": "e⁻ + Mo(allyl)2 → Mo(allyl)⁺ + allyl⁻ + e⁻", "eV": {"ωB97M-V": 8.6, "PBE0-D3(BJ)": 8.74, "r²SCAN-D4": 8.78, "B2GP-PLYP-D3(BJ)": 8.95, "CCSD(T)": 8.88}, "agreement": "They agree on its sign, and span 0.35 eV (4% of ωB97M-V's).", "of_which_eV": {"zero-point": -0.17, "spin–orbit": 0.0}}]}], "notes": ["In ωB97M-V the lowest dissociative ionisation here is e⁻ + Mo(allyl)2 → Mo(allyl)⁺ + allyl + 2 e⁻, at 9.09 eV. It's the lowest in the other methods too.", "In ωB97M-V the lowest dissociative attachment here is e⁻ + Mo(allyl)2 → Mo(allyl)⁻ + allyl, at 2.59 eV. It's the lowest in the other methods too."]}, "structures": [{"species": "Mo(allyl)2", "spin": "triplet", "⟨S²⟩_in_ωB97M-V": 2.02, "spins_relaxed": ["singlet", "triplet", "quintet"], "electronic_energies_of_other_low_spins_over_this_one_eV": {"quintet": {"ωB97M-V": 0.1, "PBE0-D3(BJ)": 0.22, "r²SCAN-D4": 0.28, "B2GP-PLYP-D3(BJ)": 0.38}, "singlet": {"ωB97M-V": 0.22, "PBE0-D3(BJ)": 0.34, "r²SCAN-D4": 0.35, "B2GP-PLYP-D3(BJ)": 0.16}}, "starts_relaxed": {"by the learned potential": 102, "by DFT": 8}, "in_ωB97X-D3(BJ)": {"parts": [{"part": "Mo", "count": 1, "Hirshfeld_charge_e": 0.45, "Hirshfeld_spin": 1.88}, {"part": "allyl", "count": 2, "distances_Å": {"Mo–C": [2.179, 2.212, 2.224]}, "Hirshfeld_charge_e": -0.22, "Hirshfeld_spin": 0.06}], "angles_degrees": {"allyl–Mo–allyl": [149]}, "zero_point_energy_eV": 3.821, "atoms_Å": "Mo 0.000 0.000 0.000; C 2.018 0.839 0.342; C 1.223 0.968 1.521; C 0.670 -0.200 2.111; H 2.743 0.017 0.264; H 2.323 1.754 -0.180; H 0.824 1.952 1.798; H 1.273 -1.114 2.180; H -0.061 -0.084 2.917; C -1.876 -0.189 -1.157; C -1.333 -1.481 -0.883; C -1.116 -1.866 0.467; H -2.696 0.197 -0.535; H -1.911 0.148 -2.200; H -0.842 -2.042 -1.689; H -1.864 -1.620 1.231; H -0.558 -2.787 0.666"}}, {"species": "Mo(allyl)2⁺", "spin": "quartet", "⟨S²⟩_in_ωB97M-V": 3.79, "spins_relaxed": ["doublet", "quartet"], "electronic_energies_of_other_low_spins_over_this_one_eV": {"doublet": {"ωB97M-V": 0.19, "PBE0-D3(BJ)": 0.24, "r²SCAN-D4": 0.27, "B2GP-PLYP-D3(BJ)": 0.09}}, "starts_relaxed": {"by the learned potential": 44, "by DFT": 6}, "in_ωB97X-D3(BJ)": {"parts": [{"part": "Mo", "count": 1, "Hirshfeld_charge_e": 0.65, "Hirshfeld_spin": 2.71}, {"part": "allyl", "count": 2, "distances_Å": {"Mo–C": [2.172, 2.285, 2.334]}, "Hirshfeld_charge_e": 0.17, "Hirshfeld_spin": 0.14}], "angles_degrees": {"allyl–Mo–allyl": [153]}, "zero_point_energy_eV": 3.823, "atoms_Å": "Mo 0.000 0.000 0.000; C -1.670 0.960 1.005; C -1.969 1.198 -0.367; C -0.960 1.706 -1.179; H -1.102 1.738 1.545; H -2.381 0.408 1.627; H -2.824 0.691 -0.831; H -1.063 1.748 -2.267; H -0.224 2.407 -0.741; C -0.141 -2.157 -0.224; C 0.708 -2.027 0.913; C 1.788 -1.154 0.828; H 0.343 -2.244 -1.213; H -1.087 -2.701 -0.135; H 0.338 -2.326 1.902; H 2.303 -1.037 -0.144; H 2.372 -0.875 1.709"}}, {"species": "Mo(allyl)2⁻", "spin": "quartet", "⟨S²⟩_in_ωB97M-V": 3.77, "spins_relaxed": ["doublet", "quartet", "sextet"], "electronic_energies_of_other_low_spins_over_this_one_eV": {"doublet": {"ωB97M-V": 0.14, "PBE0-D3(BJ)": 0.14, "r²SCAN-D4": 0.09, "B2GP-PLYP-D3(BJ)": -0.05}}, "starts_relaxed": {"by the learned potential": 58, "by DFT": 6}, "in_ωB97X-D3(BJ)": {"parts": [{"part": "Mo", "count": 1, "Hirshfeld_charge_e": 0.24, "Hirshfeld_spin": 2.71}, {"part": "allyl", "count": 2, "distances_Å": {"Mo–C": [2.202, 2.309, 2.309]}, "Hirshfeld_charge_e": -0.62, "Hirshfeld_spin": 0.15}], "angles_degrees": {"allyl–Mo–allyl": [180]}, "zero_point_energy_eV": 3.709, "atoms_Å": "Mo 0.000 0.000 0.000; C 1.787 1.453 -0.156; C 1.404 1.202 1.196; C 1.441 -0.090 1.802; H 2.627 0.894 -0.592; H 1.680 2.473 -0.544; H 0.865 2.000 1.730; H 2.250 -0.787 1.539; H 1.082 -0.190 2.833; C -1.441 0.091 -1.798; C -1.402 -1.202 -1.194; C -1.784 -1.453 0.159; H -2.254 0.785 -1.537; H -1.082 0.192 -2.830; H -0.865 -2.001 -1.730; H -2.626 -0.896 0.595; H -1.674 -2.473 0.548"}}], "notes_on_the_results": {"doubts": ["CCSD(T) is unsure, since its triples move it by 0.65 eV for e⁻ + Mo(allyl)2 → Mo(allyl)⁺ + allyl + 2 e⁻.", "The quintet of Mo(allyl)2 lies too close to its triplet to be sure of its spin.", "The methods disagree on the spin of Mo(allyl)2⁻: the doublet is lower in B2GP-PLYP-D3(BJ), by up to 0.05 eV. The relaxed Mo(allyl)2⁻ is taken as the quartet in every method.", "The triplet of Mo(allyl)⁻ lies too close to its quintet to be sure of its spin."]}, "run_times": ["search over shapes, conformers and spins, with the learned potential OrbMol-v2, 2 runs (9 to 17 atoms): 35 to 160 s each on 4 vCPUs (AMD EPYC).", "ωB97X-D3(BJ) relaxations of a neutral species, with its vibrations, and its single points in four functionals and with spin–orbit coupling, and its ions at that structure, its Hartree–Fock orbitals and its dipole in small fields, in PySCF (17 atoms): 2,290 s on 8 vCPUs (Intel Xeon).", "CCSD(T) in a quadruple-zeta basis, in PySCF, 6 runs (17 atoms): 3,375 to 7,257 s each on 32 vCPUs (AMD EPYC, Intel Xeon).", "search over the ions' shapes, conformers and spins, with the learned potential OrbMol-v2, 3 runs (8 to 17 atoms): 38 to 102 s each on 4 vCPUs (AMD EPYC, Intel Xeon).", "ωB97X-D3(BJ) relaxations of a cation, with its vibrations, and its single points in four functionals and with spin–orbit coupling, in PySCF (17 atoms): 1,237 s on 8 vCPUs (AMD EPYC).", "ωB97X-D3(BJ) relaxations of an anion, with its vibrations, and its single points in four functionals and with spin–orbit coupling, in PySCF (17 atoms): 1,588 s on 8 vCPUs (Intel Xeon).", "ωB97X-D3(BJ) relaxations of a neutral species, with its vibrations, and its single points in four functionals and with spin–orbit coupling, and its ions at that structure, its Hartree–Fock orbitals and its dipole in small fields, in PySCF, 2 runs (8 to 9 atoms): 275 to 1,117 s each on 4 vCPUs (AMD EPYC).", "CCSD(T) in a quadruple-zeta basis, in PySCF, 6 runs (9 atoms): 487 to 880 s each on 8 vCPUs (AMD EPYC, Intel Xeon).", "ωB97X-D3(BJ) relaxations of a cation, with its vibrations, and its single points in four functionals and with spin–orbit coupling, in PySCF, 2 runs (8 to 9 atoms): 130 to 671 s each on 4 vCPUs (AMD EPYC).", "ωB97X-D3(BJ) relaxations of an anion, with its vibrations, and its single points in four functionals and with spin–orbit coupling, in PySCF, 2 runs (8 to 9 atoms): 205 to 1,108 s each on 4 vCPUs (AMD EPYC, Intel Xeon).", "CCSD(T) in a quadruple-zeta basis, in PySCF, 3 runs (8 atoms): 22 to 119 s each on 4 vCPUs (AMD EPYC)."]}